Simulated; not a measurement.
{"formula": "Sr2HfTiO6", "space_group": "Fm-3m", "property": "electric field gradients and quadrupole couplings", "method": {"name": "r²SCAN", "program": "dft", "known_error": "In our tests on 74 crystals, 83 quadrupole couplings of various elements lay typically 10% from the measured ones, and within 25% four times in five, though small ones can be far off."}, "notes": ["The gradients are for atoms at rest. Vzz is the tensor's principal value of largest size. A coupling is the size of eQVzz/h, for the isotope's tabulated quadrupole moment Q (Stone, IAEA, INDC(NDS)-0833, 2021).", "Spin–orbit coupling is left out, which can move the gradients at and beside Hf. In our tests it moved some heavy elements' by next to nothing, and Bi's in Bi₂Se₃ by over half.", "The remaining notes are on the crystal's structure and ground state.", "In a wide-gap oxide of Ti, V, Nb, Ta, Mo or W, the gap in r²SCAN is typically 0 to 15% below the measured edge of absorption, by our tests."], "structure": {"cell": {"a": 8.02}, "sites": [["Sr", "8c", 0.25, 0.25, 0.25], ["Hf", "4a", 0, 0, 0], ["Ti", "4b", 0.5, 0.5, 0.5], ["O", "24e", 0.2565, 0, 0]], "relaxed_in": "r²SCAN", "starting_structure": "a calculated one from the Alexandria database"}, "values": {"sites": {"Sr": {"Vzz_1e21_V_per_m2": 0.0}, "Hf": {"Vzz_1e21_V_per_m2": 0.0}, "Ti": {"Vzz_1e21_V_per_m2": 0.0}, "O": {"Vzz_1e21_V_per_m2": 0.111, "asymmetry": 0.0, "Vzz_axis": "along ⟨100⟩ (along its bonds to Hf and Ti)", "isotope": "17O", "quadrupole_coupling_size_MHz": 0.069, "highest_NQR_line_MHz": 0.021}}}, "ground_state": {"method": "r²SCAN", "program": "dft", "energy_above_hull_meV_per_atom": 23, "magnetic_order": "none"}, "notes_on_the_results": {"notes": ["Among the atoms of O, Vzz lies along 3 different directions.", "By Löwdin's projections, O's p orbital along the axis of Vzz holds 1.64 electrons, and the two across it 1.68 each on average. These counts move charge from anions to cations, so they compare only between sites with like neighbours, and to about 0.03 electron. In our tests an imbalance of under 0.2 electron followed the gradient poorly."]}, "run_times": {"this_property": ["r²SCAN single point with electric field gradients (10 atoms, 7×7×7 k-mesh): 4 s on 4 vCPUs (AMD EPYC).", "r²SCAN single point (10 atoms, 7×7×7 k-mesh): 8 s on 4 vCPUs (AMD EPYC).", "Together these used 48 vCPU-seconds."]}}